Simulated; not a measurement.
{"formula": "CoFeS4", "space_group": "P2/m", "property": "optical response and colour of a metal", "method": {"name": "r²SCAN", "program": "dft", "known_error": "In our tests on 21 metals, its reflectance near 633 nm missed the measured one by 4 percentage points in the median, but by 19 to 28 in copper, TiN and AuAl₂, and in an earlier test by 38 in VN."}, "notes": ["The spectrum is that of independent particles, without local fields or spin–orbit coupling. The free electrons' damping isn't calculated, but taken as 0.1 eV. The transitions between bands are smeared by 0.1 eV, and their lifetimes, which would smooth peaks and dips, are left out.", "A reflectance is a flat surface's at normal incidence, and the colour is that of its mirror reflection in daylight. They and ε are means over polarisations. The film is free-standing and has that mean ε, and the sunlight is AM1.5G. The sphere is far smaller than the wavelength, and a value for a range is a mean over photon energy.", "These are the figures of the magnetic order that is given, and can change much with that order. The plasma energy and colour can be far off if the moments are false.", "The lowest plasmon is taken as the first energy at which ε₁ rises through zero with an ε₂ under 2, or under 5 if that zero is sharp. The strongest peak of energy loss can lie far higher. Over 8 eV ε₁ often grazes zero, so the plasmon can be many eV wide, and another zero could have counted. Its energy hasn't been tested against measurement.", "The remaining notes are on the crystal's structure and ground state.", "Without a U, r²SCAN can turn an insulating sulfide or selenide with moments into a metal, as r²SCAN did GaV₄S₈ in our tests, though most such metals had no gap in HSE06 either.", "r²SCAN can give a metal moments that are too large, or that the real one lacks, and can choose the wrong order."], "values": {"unscreened_plasma_energy_of_free_electrons_eV": 2.18, "least_unscreened_plasma_energy_over_polarisations_eV": 1.86, "polarisation_of_plasmon_and_onset": "in the direction in which the crystal conducts best", "lowest_plasmon_eV": 22.98, "interband_onset_eV": null, "reflectance_percent": {"450 nm": 43, "550 nm": 40, "633 nm": 38, "650 nm": 38}, "permittivity_at_633_nm": {"ε1": 13, "ε2": 9.5}, "interband_ε2": {"0.5 eV": 13, "0.75 eV": 11, "1 eV": 6.4, "1.25 eV": 5.0, "1.5 eV": 6.9, "2 eV": 9.5, "3 eV": 15, "5 eV": 8.2}, "colour_CIELAB": {"L*": 69, "a*": -1, "b*": -3, "C*": 3}, "sunlight_absorbed_by_an_opaque_piece_percent": 61, "daylight_through_a_10_nm_film_percent": 34, "width_of_hyperbolic_range_eV": 0.0, "absorption_of_a_small_sphere_in_water_um2_per_um3": {"400 to 700 nm": 8.6, "700 to 1350 nm": 3.5}, "mean_interband_ε2_from_800_to_2500_nm": 7.8}, "structure": {"cell": {"a": 4.489, "b": 3.427, "c": 5.435, "beta": 90.82}, "sites": [["Co", "1a", 0, 0, 0], ["Fe", "1h", 0.5, 0.5, 0.5], ["S", "2m", 0.1984, 0, 0.384], ["S", "2n", 0.3114, 0.5, 0.8797]], "relaxed_in": "r²SCAN", "starting_structure": "a calculated one from the Open Quantum Materials Database"}, "ground_state": {"method": "r²SCAN", "program": "dft", "energy_above_hull_meV_per_atom": 18, "magnetic_order": "ferromagnetic"}, "notes_on_the_results": {"notes": ["The free electrons' plasma energy is 2.18 eV (2.6 at 21° from a, 2.1 along b and 1.9 at 21° from c). The plasmon is given for light polarised in the direction in which the crystal conducts best. That polarisation's ε₁ first rises through zero at 0.72 eV, but with an ε₂ of 11 that is too damped to count as a plasmon. The lowest zero that is sharp, or has little loss, is the plasmon at 22.98 eV.", "Up to 8 eV, the mean ε₂ of the transitions between bands has a local peak of 15 at 2.9 eV. For light polarised in the direction in which the crystal conducts best, the ε₂ of the transitions between bands is already over 1 at 0.3 eV, the lowest energy that is looked at, so no onset is given. A clear window, in which it stays under 1 just above the plasmon, is looked for only where the plasmon lies under 5 eV.", "At 633 nm, depending on the polarisation, the reflectance runs from 34 to 42%, a contrast of 9 points by the unrounded values.", "Between 0.5 and 5 eV, a small sphere of it in water absorbs with its most prominent peak at 0.84 eV, where its cross-section for each volume is 5.3 μm² per μm³ and ε is 0.46 + 9.8i for the polarisation that absorbs most. By 5 eV that cross-section has risen further, to 49. The sphere's plasmon needs ε₁ near −3.5 and a small ε₂.", "From 7.08 eV to 8 eV, the highest that is looked at, ε₁ is negative for one polarisation and positive for another, and that is the widest of several such stretches. But to count as hyperbolic it has to be larger in size than ε₂ in both, and no such range is 0.05 eV wide. Within that stretch it comes nearest at 7.92 eV, where ε is −1.3 + 6.6i at 9° from a and 1.7 + 5.6i along b."]}, "run_times": {"this_property": ["r²SCAN single point with independent-particle optics (6 atoms, 1,056 k-points, 528-point k-mesh for the optics, 67 bands, k·p interpolation between the k-points, spin-polarised): 33 s on 16 vCPUs (AMD EPYC)."]}}